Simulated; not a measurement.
{"formula": "Y6Fe2Al", "space_group": "Immm", "property": "magnetic ground state among collinear orders", "method": {"name": "r²SCAN", "program": "dft", "known_error": "On metals of V to Ni other than oxides and halides in our tests, it told rightly whether a magnet has a net moment or is an antiferromagnet in 82 of 96, made strong magnets' net moments 14% too large on average, and gave moments to 13 of 22 that have no magnetic order. Its competing phases and elements may have used any of our builds. Put on one zero, their energies agreed within 0.13 meV per atom in nine of ten, but about one magnetic run in fifty ended in another state."}, "notes": ["The moments are spins alone, and a site's is that within a sphere whose radius is about 0.4 of its atom's shortest bond.", "A label such as Y1 counts that element's sites, in the structure's order.", "r²SCAN puts the magnetic metals Cr, Fe and Co too low in energy beside many of their compounds, so one that has been made can seem unstable, most of all where that element is among its competing phases.", "Plain r²SCAN's moments in the antiferromagnetic metals that we tested were about right where the measured ones are large, but 1 to 2 μB too high where those are about 2 μB or less. Plain r²SCAN also gives moments, small or large, to many metals that have no magnetic order."], "caution": "Some of these results are doubtful; see the notes after them.", "values": {"magnetic_order": "antiferromagnetic", "kind_of_order_is_decided_in_this_method": false, "net_moment_μB_per_formula_unit": 0.0, "site_moments_μB": {"Y1": [0.19, -0.19], "Y2": [0.21, -0.21], "Y3": [0.1, -0.1], "Fe1": [2.39, -2.39], "Fe2": [2.24, -2.24]}, "list_of_orders": [{"order": "parallel spins", "energy_meV_per_magnetic_atom": 0}, {"order": "spins opposed in none of the Fe2–Fe2 pairs at 2.20 Å, none of the Fe1–Fe1 pairs at 2.33 Å, none of the Fe1–Fe2 pairs at 4.08 Å and half at 6.15 Å", "energy_meV_per_magnetic_atom": 0.8}, {"order": "the ground state's order (spins opposed in none of the Fe2–Fe2 pairs at 2.20 Å, none of the Fe1–Fe1 pairs at 2.33 Å, none of the Fe1–Fe2 pairs at 4.08 Å and all at 6.15 Å)", "energy_meV_per_magnetic_atom": 5.0}, {"order": "spins opposed in all of the Fe2–Fe2 pairs at 2.20 Å, none of the Fe1–Fe1 pairs at 2.33 Å, none of the Fe1–Fe2 pairs at 4.08 Å and half at 6.15 Å", "energy_meV_per_magnetic_atom": 150}]}, "structure": {"cell": {"a": 9.547, "b": 9.65, "c": 10.088}, "sites": [["Y", "8l", 0, 0.2968, 0.2347], ["Y", "8m", 0.2036, 0, 0.1841], ["Y", "8n", 0.2789, 0.3155, 0], ["Fe", "4g", 0, 0.1196, 0], ["Fe", "4i", 0, 0, 0.3912], ["Al", "2b", 0, 0.5, 0.5], ["Al", "2d", 0.5, 0, 0.5]], "relaxed_in": "r²SCAN", "starting_structure": "a calculated one from the Alexandria database"}, "ground_state": {"method": "r²SCAN", "program": "dft", "energy_above_hull_meV_per_atom": 43}, "notes_on_the_results": {"notes": ["By their coarse meshes of k-points, the list's energies can be several meV off.", "The magnetic order is undecided, since the lowest states are too close to rank with confidence. One of them has a net moment of 2.3 μB per formula unit, and the values are for another. Spins are parallel out to 4.11 Å, and opposed in all of the Fe1–Fe2 pairs at 6.12 Å and in none at 6.25 Å. The spins form alternating (100) layers, 4.8 Å apart.", "This is the lowest state found from 25 collinear starts. The list's distances and energies, per Fe, are from rougher runs with fewer k-points, on the structure relaxed from parallel spins. With the two compared states relaxed and with the full k-points, this state lies 1.7 meV per Fe below parallel spins. The list leaves out further states, from +59 up."]}}